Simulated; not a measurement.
{"layers_of": "NbCp", "formula": "NbC5H5", "series": "Only the coverage changes.", "abbreviations": {"Cp": "cyclopentadienyl, C5H5"}, "face": "NbSi₂(10-12)", "about": "Part of a network of reactions for the thermal atomic layer deposition of NbSi2 on itself. The slab was cut from the crystal at rev-vdW-DF2's lattice (a = 4.810, c = 6.607 Å), and is 7.6 Å thick, with its lowest 52% of atoms held and Si outermost. In rev-vdW-DF2 it had the lowest surface energy, by only 1 to 3%, of 24 endings of 6 low-index faces that aren't polar, each in its smallest cell, at chemical potentials midway between those of the film's equilibria with its two neighbouring solids. In rev-vdW-DF2's tests of this slab with Cl, CO and an adatom, a finer k-mesh than the energies' moved an energy of adsorption by up to 0.006 eV (0.5%), a wider cell (where the site was the same) by 0.01 eV (1.0%), and more held layers by 0.03 eV (2.5%), where the percentages are of those energies' mean size.", "method": "Plane-wave PAW DFT in our DFT code. rev-vdW-DF2 made the structures and vibrations, from starts that learned potentials proposed, and r²SCAN+rVV10, optB88-vdW and RPBE are single points on those structures. optB88-vdW is close kin to rev-vdW-DF2, so their agreement shows little. RPBE has no dispersion, so it binds large fragments too weakly, to the slab and to each other. A star marks what is adsorbed. Energies are electronic, with no zero-point energy unless they say so. PET-MAD ran with D3 dispersion. The slab is Nb27Si60, with its lowest 45 atoms held, in a cell of 1.53 nm² by 27.5 Å, with a dipole correction. Its k-mesh is 2×2 shifted for structures and 3×3 shifted for energies, which are extrapolated from a Gaussian smearing of 0.2 eV. Each energy had a search for lower electronic states. rev-vdW-DF2's also tested for a magnet, and the other methods have spin only where it found one. Each layer is the lowest that was found with every copy whole and touching the slab, and with no atom of the slab over about 1.8 Å from its site. It has to repeat with the cell, so an order that doesn't fit is missed. Copies may not come within bonding distance, of about 1.25 single bonds, except by metal, Si or B atoms, or as bare P. Nothing here tests a layer against breaking up, or against a compound of the film. The cell holds only a few copies, and some counts can't pack evenly in it. So where the binding jumps, and by how much, depends on the cell as well as on the ligand. ", "known_errors": ["Against 9 binding energies of H, O and small molecules on Ru, Rh and Ir, derived from measurements, the mean absolute error was 0.33 eV (29% of the mean size) in rev-vdW-DF2, 0.49 (43%) in r²SCAN+rVV10, 0.33 (29%) in optB88-vdW and 0.29 (25%) in RPBE. In rev-vdW-DF2, all of them were too strong. RPBE's error is mostly that of NH₃ and two alkanes, which it binds too weakly or not at all. In rev-vdW-DF2, 7 differences between them of over 0.2 eV (0.61 on average) were 25% off, and 100% had the right sign. So rev-vdW-DF2 missed our pass mark (0.2 eV and 25%, with differences under 50% off and 85% right in sign). Trends between faces are barely tested. No measured case had a halogen, a precursor or a large ligand, or was on Mo or a compound.", "Against the 7 densest layers seen in vacuum on Ru and Rh, the mean absolute error was 0.10 of a layer (17% of the mean size) in rev-vdW-DF2, 0.14 (23%) in r²SCAN+rVV10, 0.10 (17%) in optB88-vdW and 0.08 (14%) in RPBE. Ours end where one more molecule binds by under 30 kT, partly at assumed temperatures, and Cl's and Br's were 56% and 31% too dense in rev-vdW-DF2, though slow sticking may limit the measured ones. Against 2 measured falls of binding with coverage on Ru, the mean absolute error was 0.18 eV (41% of the mean size) in rev-vdW-DF2, 0.15 (34%) in r²SCAN+rVV10, 0.18 (40%) in optB88-vdW and 0.07 (16%) in RPBE. So rev-vdW-DF2 met our pass mark (20% in the layers, and 0.2 eV and 50% in the falls). No measured case was of a large ligand, or on Mo or a compound.", "For 42 random fragments and faces, a search twice as long from another seed differed by 0.010 eV a copy on average over 216 counts (4% of their mean change with coverage), and 0.24 at worst, where no atom of the slab had moved by over 0.8 Å. Where one had, it was 0.037 eV a copy on average over 69 counts (11% of their mean change with coverage), and 0.23 at worst.", "In 54 random cases with no spin in the narrower cells, VASP's r²SCAN+rVV10 gave the changes in a copy's mean energy with coverage within 0.011 eV of this program's on average (2.4% of their mean size), and 0.05 eV at worst."], "search": "At each count the learned potential PET-MAD began 48 to 96 relaxations, of ordered and random arrangements and of changes to the lowest. Another learned potential also ranked the lowest, with short anneals. DFT relaxed up to 4 of each count, and a lower one may exist.", "reaction": "Nb(solid) + 5 CH4(g) → Nb(Cp)* + 7.5 H2(g)", "how_to_read": "A further copy's energy is the mean for those added since the row before. Structures have z from the clean slab's highest atom, and leave out H. Distances between copies leave out H.", "clean_face_in_rev-vdW-DF2": {"sides_Å": [[14.34, 0.0], [-4.66, 10.7]], "repeats_of_its_smallest_cell": 3, "work_function_eV": 4.98, "highest_atoms_Å": "Si 5.95 6.00 -2.35; Si 2.73 2.43 -2.35; Si 9.18 9.56 -2.35; Si 8.94 4.89 -1.90; Si 5.71 1.33 -1.90; Si -2.18 8.46 -1.90; Si 10.46 1.90 -1.39; Si 2.58 9.04 -1.39; Si -0.65 5.47 -1.39; Nb 6.76 8.52 -1.57; Nb 3.54 4.95 -1.57; Nb 0.31 1.38 -1.57; Nb 6.58 3.77 -1.20; Nb 3.36 0.20 -1.20; Nb 9.81 7.34 -1.20; Nb 7.97 0.89 -0.74; Nb 0.08 8.02 -0.74; Nb 11.19 4.45 -0.74; Si 12.27 0.23 -0.66; Si 4.38 7.36 -0.66; Si 1.15 3.80 -0.66; Si 7.43 6.20 -0.40; Si 4.20 2.64 -0.40; Si -3.68 9.77 -0.40; Si 4.93 9.74 -0.03; Si 1.70 6.17 -0.03; Si 12.81 2.60 -0.03; Si 8.92 3.30 0.00; Si 1.03 10.43 0.00; Si -2.19 6.86 0.00"}, "layers": [{"copies": 1, "per_nm²": 0.7, "each_further_copy_eV": {"rev-vdW-DF2": 3.27, "r²SCAN+rVV10": 3.71, "optB88-vdW": 3.32, "RPBE": 4.38, "range": "1.11 eV, 30% of their mean size (0.44 eV without RPBE)", "signs": "agree"}, "in_rev-vdW-DF2": {"copies_by_their_bonds": {"Nb to 2 Nb and 5 Si": 1}, "bonds_to_the_slab_Å": {"Nb–Nb": "3.20 to 3.32", "Nb–Si": "2.57 to 2.76"}, "mean_bader_charge_e": 0.7, "work_function_eV": 4.38, "largest_move_of_a_slab_atom_Å": 0.41, "structure_Å": "Nb 7.44 -1.80 0.99; C 8.35 -1.07 3.12; C 6.93 -1.03 3.24; C 6.44 -2.36 3.12; C 7.56 -3.23 2.92; C 8.74 -2.43 2.92"}}, {"copies": 2, "per_nm²": 1.3, "each_further_copy_eV": {"rev-vdW-DF2": 3.41, "r²SCAN+rVV10": 3.87, "optB88-vdW": 3.43, "RPBE": 4.69, "range": "1.28 eV, 33% of their mean size (0.46 eV without RPBE)", "signs": "agree"}, "mean_of_all_copies_eV": {"rev-vdW-DF2": 3.34, "r²SCAN+rVV10": 3.79, "optB88-vdW": 3.37, "RPBE": 4.53}, "in_rev-vdW-DF2": {"copies_by_their_bonds": {"Nb to 2 Nb and 5 Si": 2}, "bonds_to_the_slab_Å": {"Nb–Nb": "3.10 to 3.42", "Nb–Si": "2.57 to 2.90"}, "to_the_nearest_other_copy_Å": "3.44", "mean_bader_charge_e": 0.65, "work_function_eV": 4.1, "largest_move_of_a_slab_atom_Å": 0.37, "structure_Å": "Nb 2.84 9.01 0.99; C 2.28 9.91 3.19; C 3.67 10.11 2.98; C 4.30 8.83 2.90; C 3.28 7.84 3.05; C 2.03 8.51 3.23; Nb 13.86 5.25 1.00; C 14.98 5.37 3.14; C 14.78 3.98 2.87; C 13.38 3.74 2.87; C 12.70 4.97 3.10; C 13.70 5.98 3.28"}}, {"copies": 3, "per_nm²": 2.0, "mean_of_all_copies_eV": {"rev-vdW-DF2": 3.46, "r²SCAN+rVV10": 3.92, "optB88-vdW": 3.47, "RPBE": 4.74}, "in_rev-vdW-DF2": {"copies_by_their_bonds": {"Nb to 2 Nb and 5 Si": 2, "Nb to 3 Nb and 3 Si": 1}, "bonds_to_the_slab_Å": {"Nb–Nb": "2.85 to 3.43", "Nb–Si": "2.52 to 2.90"}, "to_the_nearest_other_copy_Å": "3.43 to 3.76", "mean_bader_charge_e": 0.57, "work_function_eV": 3.96, "largest_move_of_a_slab_atom_Å": 1.32, "structure_Å": "Nb 5.25 2.07 0.63; C 5.99 1.60 2.90; C 6.46 2.90 2.59; C 5.34 3.75 2.38; C 4.16 2.96 2.59; C 4.57 1.63 2.90; Nb 6.03 12.32 1.01; C 6.04 12.94 3.33; C 5.09 11.89 3.19; C 5.81 10.71 2.83; C 7.19 11.04 2.72; C 7.33 12.42 3.04; Nb -0.41 5.49 1.00; C 0.12 4.44 3.11; C 0.99 5.56 2.96; C 0.20 6.74 2.97; C -1.16 6.36 3.15; C -1.21 4.94 3.23"}}, {"copies": 4, "per_nm²": 2.6, "mean_of_all_copies_eV": {"rev-vdW-DF2": 3.57, "r²SCAN+rVV10": 4.04, "optB88-vdW": 3.55, "RPBE": 4.98}, "in_rev-vdW-DF2": {"copies_by_their_bonds": {"Nb to 3 Nb and 3 Si": 2, "Nb to 2 Nb and 5 Si": 2}, "bonds_to_the_slab_Å": {"Nb–Nb": "2.85 to 3.42", "Nb–Si": "2.51 to 2.88"}, "to_the_nearest_other_copy_Å": "3.45 to 3.50", "mean_bader_charge_e": 0.53, "work_function_eV": 3.92, "largest_move_of_a_slab_atom_Å": 1.48, "structure_Å": "Nb 8.38 5.73 0.60; C 9.24 7.38 2.19; C 7.83 7.34 2.36; C 7.47 6.06 2.86; C 8.66 5.29 2.99; C 9.75 6.10 2.56; Nb 10.68 1.52 1.02; C 10.82 2.32 3.29; C 12.06 1.68 3.00; C 11.81 0.30 2.78; C 10.42 0.07 2.96; C 9.80 1.32 3.26; Nb -0.38 5.43 1.01; C 0.27 4.31 3.05; C 1.19 5.38 2.84; C 0.47 6.61 2.95; C -0.89 6.30 3.24; C -1.01 4.89 3.30; Nb 5.20 2.02 0.62; C 3.92 2.43 2.66; C 4.57 1.18 2.81; C 5.98 1.41 2.83; C 6.20 2.81 2.69; C 4.93 3.44 2.56"}}, {"copies": 5, "per_nm²": 3.3, "mean_of_all_copies_eV": {"rev-vdW-DF2": 3.86, "r²SCAN+rVV10": 4.34, "optB88-vdW": 3.84, "RPBE": 5.38}, "in_rev-vdW-DF2": {"copies_by_their_bonds": {"Nb to 2 Nb and 5 Si": 3, "Nb to 2 Nb and 3 Si": 1, "Nb to 3 Nb and 3 Si": 1}, "bonds_to_the_slab_Å": {"Nb–Nb": "2.84 to 3.47", "Nb–Si": "2.50 to 2.83"}, "to_the_nearest_other_copy_Å": "2.90 to 3.43", "mean_bader_charge_e": 0.5, "work_function_eV": 3.87, "largest_move_of_a_slab_atom_Å": 1.49, "structure_Å": "Nb 8.21 8.56 0.88; C 9.54 7.34 2.55; C 8.17 7.35 2.96; C 7.81 8.70 3.25; C 8.95 9.52 3.02; C 10.01 8.68 2.59; Nb 10.63 1.84 1.01; C 9.74 1.63 3.36; C 11.10 1.24 3.34; C 11.87 2.37 2.95; C 10.96 3.45 2.72; C 9.65 2.98 2.98; Nb 2.93 8.74 1.05; C 2.45 8.54 3.49; C 3.27 7.43 3.16; C 4.51 7.91 2.70; C 4.48 9.33 2.78; C 3.19 9.72 3.25; Nb -0.49 5.30 1.01; C -0.99 4.86 3.56; C 0.22 4.22 3.17; C 1.12 5.23 2.73; C 0.42 6.48 2.80; C -0.88 6.24 3.30; Nb 5.12 2.13 0.56; C 5.10 1.64 2.90; C 6.35 2.26 2.58; C 6.09 3.62 2.22; C 4.69 3.82 2.29; C 4.08 2.61 2.72"}}, {"copies": 6, "per_nm²": 3.9, "mean_of_all_copies_eV": {"rev-vdW-DF2": 4.1, "r²SCAN+rVV10": 4.6, "optB88-vdW": 4.08, "RPBE": 5.75}, "in_rev-vdW-DF2": {"copies_by_their_bonds": {"Nb to 2 Nb and 5 Si": 3, "Nb to 1 Nb and 3 Si": 1, "Nb to 2 Nb and 4 Si": 1, "Nb to 3 Nb and 3 Si": 1}, "bonds_to_the_slab_Å": {"Nb–Nb": "2.81 to 3.47", "Nb–Si": "2.49 to 2.96"}, "to_the_nearest_other_copy_Å": "2.94 to 3.22", "contacts_of_bonding_length_between_copies": {"Nb–Nb": 2}, "mean_bader_charge_e": 0.45, "work_function_eV": 3.72, "largest_move_of_a_slab_atom_Å": 1.44, "structure_Å": "Nb -0.61 0.58 1.49; C 1.67 0.85 2.27; C 0.93 1.97 2.71; C 0.03 1.52 3.72; C 0.21 0.12 3.87; C 1.22 -0.29 2.97; Nb 10.66 1.70 1.12; C 8.96 1.19 2.70; C 10.11 0.42 3.03; C 11.11 1.29 3.53; C 10.55 2.60 3.55; C 9.25 2.54 3.02; Nb -0.67 5.46 1.03; C -2.46 5.12 2.56; C -1.41 4.22 2.90; C -0.33 4.96 3.44; C -0.73 6.32 3.48; C -2.02 6.43 2.92; Nb 2.72 8.73 1.05; C 1.19 8.47 2.84; C 1.99 7.29 2.82; C 3.30 7.62 3.23; C 3.31 9.01 3.53; C 2.02 9.54 3.28; Nb 7.83 8.67 0.98; C 8.49 6.78 2.48; C 7.07 6.80 2.29; C 6.57 8.00 2.87; C 7.66 8.72 3.42; C 8.84 7.96 3.17; Nb 5.09 2.26 0.60; C 4.52 2.19 2.96; C 5.92 2.41 2.87; C 6.13 3.69 2.28; C 4.87 4.25 1.99; C 3.87 3.33 2.41"}}, {"copies": 7, "per_nm²": 4.6, "mean_of_all_copies_eV": {"rev-vdW-DF2": 4.66, "r²SCAN+rVV10": 5.17, "optB88-vdW": 4.63, "RPBE": 6.38}, "in_rev-vdW-DF2": {"copies_by_their_bonds": {"Nb to 2 Nb and 5 Si": 2, "Nb to 1 Nb and 3 Si": 2, "C to 1 Nb; H to 1 Nb; Nb to 3 Nb and 3 Si": 1, "no bond to the slab": 1, "Nb to 3 Nb and 3 Si": 1}, "bonds_to_the_slab_Å": {"C–Nb": "2.63", "H–Nb": "2.24", "Nb–Nb": "2.81 to 3.44", "Nb–Si": "2.49 to 2.89"}, "to_the_nearest_other_copy_Å": "2.24 to 3.14", "contacts_of_bonding_length_between_copies": {"C–Nb": 7, "Nb–Nb": 2}, "mean_bader_charge_e": 0.38, "work_function_eV": 3.27, "largest_move_of_a_slab_atom_Å": 1.48, "structure_Å": "Nb 10.65 1.53 1.17; C 11.06 0.47 3.35; C 11.25 1.86 3.55; C 10.02 2.52 3.32; C 9.05 1.53 2.98; C 9.69 0.28 3.02; Nb -0.60 5.38 1.09; C -0.17 6.21 3.46; C -1.56 6.22 3.27; C -1.98 4.89 3.00; C -0.83 4.06 3.04; C 0.30 4.88 3.30; Nb 8.36 5.63 0.49; C 9.18 7.54 1.39; C 9.82 6.52 2.16; C 8.84 5.87 2.93; C 7.59 6.50 2.68; C 7.80 7.57 1.77; Nb -5.11 11.15 1.31; C -2.83 11.34 2.38; C -3.30 9.97 2.42; C -4.43 9.93 3.29; C -4.68 11.26 3.76; C -3.73 12.12 3.16; Nb 3.91 6.13 1.47; C 4.82 7.77 2.96; C 3.62 8.25 2.36; C 2.54 7.47 2.83; C 3.06 6.51 3.74; C 4.46 6.69 3.81; Nb -0.31 11.89 2.97; C 1.09 11.01 4.71; C -0.22 10.92 5.28; C -0.97 10.04 4.48; C -0.15 9.59 3.40; C 1.15 10.17 3.57; Nb 5.15 2.21 0.61; C 4.80 4.09 1.99; C 3.49 3.51 2.41; C 3.60 3.13 3.81; C 5.01 3.03 4.08; C 5.73 3.36 2.87"}}, {"copies": 8, "per_nm²": 5.2, "mean_of_all_copies_eV": {"rev-vdW-DF2": 5.59, "r²SCAN+rVV10": 6.12, "optB88-vdW": 5.53, "RPBE": 7.33}, "in_rev-vdW-DF2": {"copies_by_their_bonds": {"Nb to 2 Nb and 3 Si": 3, "Nb to 1 Si": 2, "C to 1 Nb; H to 1 Nb; Nb to 3 Nb and 3 Si": 1, "Nb to 3 Nb and 3 Si": 1, "Nb to 2 Nb and 4 Si": 1}, "bonds_to_the_slab_Å": {"C–Nb": "2.66", "H–Nb": "2.24", "Nb–Nb": "2.78 to 3.66", "Nb–Si": "2.39 to 3.30"}, "to_the_nearest_other_copy_Å": "2.35 to 2.85", "contacts_of_bonding_length_between_copies": {"Nb–Nb": 4, "C–Nb": 8}, "mean_bader_charge_e": 0.34, "work_function_eV": 3.21, "moment_of_the_cell_μB": 0.05, "largest_move_of_a_slab_atom_Å": 0.68, "structure_Å": "Nb 1.32 6.62 3.16; C 1.00 7.69 5.22; C 2.39 7.38 5.12; C 2.52 5.96 5.09; C 1.22 5.38 5.18; C 0.28 6.45 5.28; Nb 2.12 1.53 0.99; C 0.22 1.63 2.39; C 1.19 0.75 2.95; C 2.28 1.51 3.42; C 1.98 2.87 3.16; C 0.73 2.95 2.51; Nb 8.85 8.43 1.37; C 8.54 9.92 3.46; C 8.68 8.60 3.91; C 7.64 7.81 3.35; C 6.82 8.68 2.54; C 7.42 10.00 2.58; Nb 5.77 1.58 0.92; C 7.90 1.16 1.94; C 7.49 -0.13 2.54; C 6.37 0.22 3.39; C 6.20 1.60 3.45; C 7.14 2.23 2.58; Nb 9.74 -0.25 3.18; C 10.94 -0.15 5.27; C 9.78 -0.96 5.44; C 8.64 -0.12 5.26; C 9.10 1.19 4.94; C 10.53 1.17 4.94; Nb -2.44 8.52 1.42; C -0.95 7.14 2.76; C -0.14 8.28 2.34; C -0.78 9.48 2.83; C -1.80 9.08 3.72; C -1.98 7.69 3.63; Nb 10.15 5.72 1.53; C 11.43 5.00 3.55; C 11.23 3.85 2.77; C 9.84 3.59 2.74; C 9.18 4.59 3.51; C 10.16 5.47 4.00; Nb 5.26 5.59 0.63; C 5.33 5.53 3.24; C 4.51 4.53 2.66; C 3.39 5.17 2.06; C 3.54 6.60 2.27; C 4.74 6.78 3.00"}}], "denser_layers": "The search stopped once further copies bound over 3.5 eV more weakly than a lone one on PET-MAD. ", "whether_the_methods_agree_on_further_copies": {"margin_eV": 0.05, "on_each_member's_sign": {"agree": 2, "disagree": 0}, "on_each_pair's_order": {"agree": 1, "disagree": 0}}, "doubts": ["Some of these results are doubtful; see the notes after them."], "notes_on_the_results": {"doubts": ["The layer of 8 had the program's warning on its electronic state: changed order.", "With 3, 4, 5, 6, 7 in the cell, atoms of the slab move by up to 1.5 Å, which the listed structures don't show. So those energies include a lifting of atoms or a rebuilding of the face, which wasn't searched for itself. They can lie several eV a cell above the lowest, so no further copy's energy is listed between such a row and the next."]}, "run_times": ["a search for a fragment's layers with the learned potential PET-MAD (175 atoms): 5,305 s on 16 vCPUs (AMD EPYC).", "anneals by molecular dynamics, and relaxations with a learned potential, and not DFT, 8 runs (98 to 175 atoms): 58 to 136 s each on one shared H100.", "relaxations with a learned potential, and not DFT, 8 runs (98 to 175 atoms): 1 to 3 s each on one shared H100.", "rev-vdW-DF2 relaxation of a slab in our DFT code, 32 runs (87 to 175 atoms): 33 to 4,902 s each on 16 vCPUs (AMD EPYC, Intel Xeon).", "rev-vdW-DF2 single point on a slab in our DFT code, with a search for lower electronic states, 9 runs (87 to 164 atoms): 26 to 1,356 s each on 16 vCPUs (AMD EPYC, Intel Xeon).", "r²SCAN+rVV10 single point on a slab in our DFT code, with a search for lower electronic states, 8 runs (87 to 164 atoms): 160 to 623 s each on 16 vCPUs (AMD EPYC, Intel Xeon).", "optB88-vdW single point on a slab in our DFT code, with a search for lower electronic states, 8 runs (87 to 164 atoms): 63 to 185 s each on 16 vCPUs (AMD EPYC, Intel Xeon).", "RPBE single point on a slab in our DFT code, with a search for lower electronic states, 8 runs (87 to 164 atoms): 49 to 86 s each on 16 vCPUs (AMD EPYC).", "rev-vdW-DF2 single point on a slab in our DFT code, with a search for lower electronic states (175 atoms): 445 s on 32 vCPUs (Intel Xeon).", "r²SCAN+rVV10 single point on a slab in our DFT code, with a search for lower electronic states (175 atoms): 542 s on 32 vCPUs (Intel Xeon).", "optB88-vdW single point on a slab in our DFT code, with a search for lower electronic states (175 atoms): 873 s on 32 vCPUs (Intel Xeon).", "RPBE single point on a slab in our DFT code, with a search for lower electronic states (175 atoms): 703 s on 32 vCPUs (AMD EPYC)."]}